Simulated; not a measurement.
{"formula": "NiPt", "space_group": "C2/m", "property": "surface energy and work function", "of": {"face": "(1 0 0)", "termination": "Pt, with Ni at 0.09 Å beneath it as cut"}, "method": {"name": "r²SCAN on a slab", "program": "dft", "known_error": "In our r²SCAN tests on four faces of Fe and Ni, work functions were 0.25 to 1.0 eV too low, and Fe's mean surface energy matched measurement; other magnets' are untested."}, "notes": ["The slab was started in the crystal's magnetic order, and no other was tried at the face.", "The surface stress is rough: in our test on one face of a metal, it went from 0.8 to 1.9 N/m with the mesh and the thickness.", "The moments are sizes, for each element's outermost atoms, however deep those lie. Each is within a sphere whose radius is about 0.4 of its atom's shortest bond, so a change in that bond at the face changes the value by that alone.", "The cut breaks 32.9 Ni–Pt (2.61 Å), 8.2 Ni–Ni (2.79 Å) and 8.2 Pt–Pt (2.71 Å) bonds per nm², for the two new faces together.", "The slab is bare and stoichiometric. A learned potential (PET-OMat) chose its cut and starting positions, from which r²SCAN relaxed it. A reconstruction may have been missed, and no other thickness was tried.", "The values leave out spin–orbit coupling.", "The remaining notes are on the crystal's structure and ground state.", "r²SCAN can give a metal moments that are too large, or that the real one lacks, and can choose the wrong order."], "caution": "The crystal's structure or ground state is in some doubt; see the notes after the results.", "structure": {"cell": {"a": 8.833, "b": 2.711, "c": 4.484, "beta": 101.89}, "sites": [["Ni", "4i", 0.1307, 0, 0.3702], ["Pt", "4i", 0.3803, 0, 0.146]], "relaxed_in": "r²SCAN", "starting_structure": "a calculated one from the Alexandria database", "slab": {"atoms": 12, "thickness_A": 13.0, "surface_cell": {"a": 2.71, "b": 4.48, "gamma": 90.0}}}, "values": {"surface_energy_J_per_m2": 1.79, "work_function_eV": 5.24, "tensile_surface_stress_averaged_over_directions_N_per_m": 3.0, "outer_atoms_move_out_from_slab_middle_A": {"Pt": -0.01}, "moment_within_spheres_of_topmost_atoms_μB": {"Pt": 0.3, "Ni": 1.08}, "their_moment_within_spheres_in_the_crystal_μB": {"Pt": 0.39, "Ni": 0.95}}, "ground_state": {"method": "r²SCAN", "program": "dft", "energy_above_hull_meV_per_atom": 35, "magnetic_order": "ferromagnetic"}, "notes_on_the_results": {"notes": ["Another cut of this face gives 1.75 J/m².", "The remaining notes are on the crystal's structure and ground state.", "The crystal lies 35 meV per atom above another structure of this formula, one from the Materials Project in space group P4/mmm."]}, "run_times": {"this_property": ["The learned potential PET-OMat, first guess at the structure, which DFT may not use (4 atoms): 12 s on 4 vCPUs (AMD EPYC).", "The learned potential PET-OMat, screening and relaxations of candidate slabs, 3 runs (at most 96 atoms): from 19 s (1 face) to 89 s (13 faces) on 16 vCPUs, summing to 2.2 min.", "r²SCAN relaxation in a fixed cell, 4 runs (12 atoms, spin-polarised, cell with vacuum): from 34 s (126 k-points, 4 steps) to 49 s (112 k-points, 6 steps) on 16 vCPUs (AMD EPYC), summing to 2.6 min.", "r²SCAN single point, 7 runs (spin-polarised): from 37 s (12 atoms, 260 k-points, cell with vacuum) to 69 s (12 atoms, 240 k-points, cell with vacuum) on 16 vCPUs (AMD EPYC), summing to 5.6 min.", "Together these used 2.8 vCPU-hours.", "These runs were for 4 cuts of its faces together."]}}